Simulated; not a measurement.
{"formula": "Cu2PdCl4", "space_group": "I4/m", "property": "refractive index and optical absorption", "method": {"name": "r²SCAN by independent particles, moved to HSE06's gap, without excitons, local fields, phonons or spin–orbit coupling", "program": "dft", "known_error": "In our tests on 54 crystals with direct gaps over 1.2 eV, it missed the refractive index measured below the gap by 3% on average, while Abbe numbers were about a quarter too high, and absorption near the edge was often only half the measured."}, "notes": ["The onsets share the error of HSE06's gap. We have no test on such crystals, and in our tests on nine compounds of Pd, Pt or Ir without moments, none an oxide, fluoride or chloride, HSE06 missed the measured gap by 0.3 eV on average, either way.", "Coordinates of k are in the reciprocal axes of the conventional cell.", "The remaining notes are on the crystal's structure and ground state.", "r²SCAN binds monovalent Cu in halides too weakly against divalent Cu and the metal, by 0.3 to 0.5 eV for each Cu atom in our tests against measurement. So it makes the real CuCl, CuBr and CuI unstable, and halides with less Cu too stable.", "r²SCAN puts Cu's and Ag's filled d levels too high, so such a compound's gap is typically 1 to 2 eV too narrow, and can close."], "caution": "Some of these results are doubtful; see the notes after them.", "structure": {"cell": {"a": 7.164, "c": 6.201}, "sites": [["Cu", "4d", 0, 0.5, 0.25], ["Pd", "2a", 0, 0, 0], ["Cl", "8h", 0.1325, 0.3003, 0]], "relaxed_in": "r²SCAN", "starting_structure": "a calculated one from the Alexandria database"}, "values": {"refractive_index_at_long_wavelengths": 2.39, "electronic_permittivity": 5.7, "refractive_index_at_589_nm": 3.7, "refractive_index_at_589_nm_by_polarisation": {"across c": 3.94, "along c": 3.29}, "birefringence_at_long_wavelengths": 0.467, "birefringence_at_589_nm": 0.65, "abbe_number": null, "onset_of_direct_absorption_at_1_per_μm_eV": 1.99, "onset_above_band_gap_eV": 0.07, "onset_of_direct_absorption_at_10_per_μm_eV": 1.99, "direct_absorption_at_589_nm_per_μm": 34, "efficiency_of_an_ideal_solar_cell_0.5_μm_thick_by_direct_absorption_percent": 21.9}, "ground_state": {"method": "r²SCAN", "program": "dft", "energy_above_hull_meV_per_atom": 38, "magnetic_order": "none"}, "notes_on_the_results": {"notes": ["Every transition is moved up by 1.11 eV, which makes the least direct gap 1.99 eV, as in HSE06. The band gap in HSE06 is 1.92 eV, and without phonons nothing is absorbed between the two.", "The transition across r²SCAN's least direct gap, at a point near k = (0.85, 0.04, 0), is weak: its Kane energy 2|p|²/m is 0.20 eV, as a mean over polarisations (0.29 across c and 0.01 along c). That is summed over the 2 transitions within about 0.03 eV of the lowest. No transition at that point up to 3.0 eV higher has a mean Kane energy of 1 eV. But absorption is strong just above that gap, so the transition across the least direct gap doesn't describe the edge.", "Up to 9 eV, the mean ε₂, smoothed by 0.1 eV, has peaks of 11 at 2.2 eV, 0.81 at 4.1 eV, 3.5 at 5.6 eV and 4.4 at 6.8 eV.", "Light of 589 nm lies above the direct gap, so the index there is the real part of a complex one, which we haven't tested and which can change fast with the wavelength. The mean index doesn't rise from 656 nm to 486, where it is 3.43 and 2.50, so it has no Abbe number.", "Sunlight (AM1.5G) offers 16.5 mA/cm² above the band gap of 1.92 eV, of which a film 500 nm thick on a mirror, with no reflection at its front, absorbs 14.7 by direct transitions. With only the radiative loss of a perfect absorber with that gap, a film's efficiency would be 21.9%. That is as uncertain as the absorption near the edge.", "The shift exceeds the gap that it corrects, so the strength of the absorption near the edge is uncertain."]}, "run_times": {"this_property": ["HSE06 single point with band energies (7 atoms, 108 k-points, bands at 4 k-points): 24 s on 16 vCPUs (Intel Xeon).", "r²SCAN single point with independent-particle optics (7 atoms, 192 k-points, 78 bands, k·p interpolation between the k-points): 43 s on 4 vCPUs (Intel Xeon).", "r²SCAN single point with independent-particle optics (7 atoms, 192 k-points, 1 k-point for the optics, 16 empty bands): 14 s on 4 vCPUs (Intel Xeon).", "Together these used 10 vCPU-minutes."]}}